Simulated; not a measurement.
{"formula": "MnSiO3", "space_group": "C2/c", "property": "surface energy and band edges", "of": {"face": "(1 1 0)", "termination": "O, with Mn at 0.44 Å beneath it as cut"}, "method": {"name": "r²SCAN+U (U = 1.7 eV on Mn) on a slab, with HSE06 for the band edges that are marked so", "program": "dft", "known_error": "Magnets with a gap are untested, and on ten faces of other crystals ionisation energies were on average 0.8 eV too low in r²SCAN and 0.4 eV off in HSE06, and up to 1.7 and 1.1 too low. No slab in those tests had a U."}, "notes": ["The slab was started in the crystal's magnetic order, and no other was tried at the face.", "The band edges are the crystal's own, and leave out the face's states in the gap.", "The moments are sizes, for each element's outermost atoms, however deep those lie. Each is within a sphere whose radius is about 0.4 of its atom's shortest bond, so a change in that bond at the face changes the value by that alone.", "The cut breaks 17.0 Mn–O (2.14 to 2.29 Å) bonds per nm², for the two new faces together.", "With a U, the d or f electrons at a face may have several states, and no other was sought.", "The slab is bare and stoichiometric. A learned potential (PET-OMat) chose its cut and starting positions, from which r²SCAN+U relaxed it, with its middle held. A reconstruction may have been missed.", "The remaining notes are on the crystal's structure and ground state.", "In our tests on oxides of divalent Mn or Ni, the gap in r²SCAN with a U was mostly too narrow, by up to 1.8 eV.", "r²SCAN+U can choose the wrong magnetic order, or give one to a crystal that really has none."], "caution": "The crystal's structure or ground state is in some doubt; see the notes after the results.", "values": {"surface_energy_J_per_m2": 0.84, "ionisation_energy_eV": 6.46, "electron_affinity_eV": 3.24, "ionisation_energy_hse06_eV": 7.13, "electron_affinity_hse06_eV": 2.9, "gap_at_face_eV": 2.88, "filled_surface_states_above_valence_top_eV": 0.34, "tensile_surface_stress_averaged_over_directions_N_per_m": 2.1, "outer_atoms_move_out_from_slab_middle_A": {"O": 0.01}, "moment_within_spheres_of_topmost_atoms_μB": {"Mn": 4.02}, "their_moment_within_spheres_in_the_crystal_μB": {"Mn": 4.24}}, "structure": {"cell": {"a": 9.917, "b": 9.253, "c": 5.362, "beta": 109.28}, "sites": [["Mn", "4e", 0, 0.1018, 0.25], ["Mn", "4e", 0, 0.742, 0.25], ["Si", "8f", 0.2022, 0.4142, 0.2308], ["O", "8f", 0.1245, 0.0892, 0.661], ["O", "8f", 0.1258, 0.2611, 0.1393], ["O", "8f", 0.1477, 0.4832, 0.4637]], "relaxed_in": "r²SCAN+U (U = 1.7 eV on Mn)", "starting_structure": "a calculated one from the Materials Project", "slab": {"atoms": 60, "thickness_A": 19.7, "surface_cell": {"a": 5.36, "b": 6.78, "gamma": 76.0}}}, "ground_state": {"method": "r²SCAN+U", "program": "dft", "energy_above_hull_meV_per_atom": 5, "magnetic_order": "antiferromagnetic"}, "notes_on_the_results": {"notes": ["The remaining notes are on the crystal's structure and ground state.", "The crystal lies 5 meV per atom above another structure of this formula, a measured one (COD 1544673) in space group P-1."]}, "run_times": {"this_property": ["The learned potential PET-OMat, first guess at the structure, which DFT may not use (20 atoms): 7 s on 4 vCPUs (AMD EPYC).", "The learned potential PET-OMat, screening and relaxations of candidate slabs, 3 runs (at most 96 atoms): from 1.7 min (1 face) to 8.6 min (14 faces) on 16 vCPUs, summing to 12 min.", "r²SCAN+U relaxation in a fixed cell, 6 runs (spin-polarised, cell with vacuum): from 46 s (60 atoms, 6 k-points, 6 steps) to 3.4 min (80 atoms, 9 k-points, 11 steps) on 16 vCPUs, summing to 9.2 min.", "r²SCAN+U single point, 5 runs (spin-polarised): from 21 s (20 atoms, 45 k-points) to 2.0 min (60 atoms, 12 k-points, cell with vacuum) on 4 vCPUs, summing to 6.5 min.", "r²SCAN+U single point, 6 runs (spin-polarised, cell with vacuum): from 23 s (40 atoms, 6 k-points) to 87 s (80 atoms, 9 k-points) on 16 vCPUs (AMD EPYC), summing to 5.2 min.", "r²SCAN+U single point with band energies, 3 runs (spin-polarised, cell with vacuum): from 2.4 min (60 atoms, 12 k-points, bands at 29 k-points) to 3.0 min (80 atoms, 9 k-points, bands at 20 k-points) on 16 vCPUs (AMD EPYC), summing to 8.2 min.", "r²SCAN+U single point with band energies, 2 runs (20 atoms, bands at 1 k-point, spin-polarised): 17 s (24 k-points) and 25 s (36 k-points) on 4 vCPUs (AMD EPYC).", "HSE06 single point with band energies (20 atoms, 24 k-points, bands at 1 k-point, spin-polarised): 55 s on 16 vCPUs (AMD EPYC).", "HSE06 single point, 2 runs (6 k-points, spin-polarised, cell with vacuum): 12 min (40 atoms) and 47 min (60 atoms) on 16 vCPUs (AMD EPYC).", "Together these used 26 vCPU-hours.", "These runs were for 3 cuts of its faces together."]}}